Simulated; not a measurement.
{"formula": "AlSiCN", "space_group": "P3m1", "property": "surface energy and band edges", "of": {"face": "(1 1 -2 0)", "termination": "AlSiCN, with AlSiCN at 1.55 Å beneath it as cut"}, "method": {"name": "r²SCAN on a slab, with HSE06 for the band edges that are marked so", "program": "dft", "known_error": "In our tests on ten faces, ionisation energies were on average 0.4 eV off in HSE06 and 0.8 in r²SCAN, and up to 1.1 and 1.7 too low (MgO), and seven faces' affinities 0.3 and 0.4 eV off on average, and up to 0.9 and 1.2; the surface energy is untested."}, "notes": ["The band edges are the crystal's own, and leave out the face's states in the gap.", "The cut breaks 7.4 Al–N (1.90 Å) and 7.4 Si–C (1.87 Å) bonds per nm², for the two new faces together.", "The slab is bare and stoichiometric. A learned potential (PET-OMat) chose its cut and starting positions, from which r²SCAN relaxed it, with its middle held. A reconstruction may have been missed.", "The remaining notes are on the crystal's structure and ground state.", "The gap in r²SCAN is typically 20 to 30% too narrow, by our tests."], "caution": "Some of these results are doubtful; see the notes after them.", "values": {"surface_energy_J_per_m2": 2.65, "ionisation_energy_eV": 5.78, "electron_affinity_eV": 1.9, "ionisation_energy_hse06_eV": 6.17, "electron_affinity_hse06_eV": 1.76, "gap_at_face_eV": 2.47, "filled_surface_states_above_valence_top_eV": 0.38, "empty_surface_states_below_conduction_bottom_eV": 1.03, "tensile_surface_stress_averaged_over_directions_N_per_m": -0.8, "outer_atoms_move_out_from_slab_middle_A": {"Al": -0.12, "Si": -0.27, "C": 0.02, "N": -0.06}}, "structure": {"cell": {"a": 3.091, "c": 5.022}, "sites": [["Al", "1a", 0, 0, 0], ["Si", "1b", "1/3", "2/3", 0.4894], ["C", "1a", 0, 0, 0.6011], ["N", "1b", "1/3", "2/3", 0.1293]], "relaxed_in": "r²SCAN", "starting_structure": "a calculated one from the Materials Project", "slab": {"atoms": 44, "thickness_A": 17.0, "surface_cell": {"a": 5.02, "b": 5.35, "gamma": 90.0}}}, "ground_state": {"method": "r²SCAN", "program": "dft", "energy_above_hull_meV_per_atom": 38, "magnetic_order": "none"}, "notes_on_the_results": {"notes": ["The face's states suggest that broken Si–C bonds are left dangling, and a face that rebonds can have a far lower energy and other band edges."]}, "run_times": {"this_property": ["The learned potential PET-OMat, first guess at the structure, which DFT may not use (4 atoms): 9 s on 4 vCPUs (Intel Xeon).", "The learned potential PET-OMat, screening and relaxations of candidate slabs, 5 runs (at most 128 atoms): from 24 s (1 face) to 3.6 min (12 faces) on 16 vCPUs, summing to 7.2 min.", "r²SCAN single point, 10 runs: from 4 s (4 atoms, 252 k-points) to 42 s (32 atoms, 28 k-points, cell with vacuum) on 4 vCPUs, summing to 3.2 min.", "r²SCAN single point, 15 runs: from 15 s (44 atoms, 16 k-points, cell with vacuum) to 78 s (80 atoms, 90 k-points, cell with vacuum) on 16 vCPUs, summing to 9.2 min.", "r²SCAN single point, 4 runs: from 4 s (4 atoms, 256 k-points) to 49 s (4 atoms, 4,950 k-points) on 4 vCPUs, summing to 2.0 min.", "r²SCAN relaxation in a fixed cell, 4 runs (cell with vacuum): from 10 s (44 atoms, 12 k-points, 4 steps) to 43 s (28 atoms, 84 k-points, 3 steps) on 16 vCPUs, summing to 1.8 min.", "HSE06 single point with band energies (4 atoms, 144 k-points, bands at 3 k-points): 6 s on 16 vCPUs (Intel Xeon).", "r²SCAN single point with band energies, 2 runs (4 atoms, bands at 1 k-point): 3 s (196 k-points) and 5 s (144 k-points) on 4 vCPUs.", "r²SCAN single point with band energies (44 atoms, 16 k-points, bands at 38 k-points, cell with vacuum): 18 s on 16 vCPUs (AMD EPYC).", "HSE06 single point, 2 runs (28 atoms, cell with vacuum): 11 s (9 k-points) and 29 s (28 k-points) on 16 vCPUs (AMD EPYC).", "r²SCAN relaxation in a fixed cell (28 atoms, 12 k-points, cell with vacuum, 5 steps): 26 s on 4 vCPUs (Intel Xeon Platinum 8488C).", "Together these used 5.5 vCPU-hours.", "These runs were for 7 cuts of its faces together."]}}